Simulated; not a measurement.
{"fragment": "cyclo[CH2CH2CH2CH2CH2CH2]", "formula": "C6H12", "face": "tetragonal WSi₂(112)", "about": "Part of a network of reactions for the thermal atomic layer deposition of WSi2 on itself. The slab was cut from the crystal at rev-vdW-DF2's lattice (a = 3.226, c = 7.858 Å), and is 8.4 Å thick, with its lowest 57% of atoms held and Si outermost. In rev-vdW-DF2 it had the lowest surface energy of 19 endings of 9 low-index faces that aren't polar, each in its smallest cell, at chemical potentials midway between those of the film's equilibria with its two neighbouring solids. In rev-vdW-DF2's tests of this slab with Cl, CO and an adatom, a finer k-mesh than the energies' moved an energy of adsorption by up to 0.005 eV (0.3%), a wider cell (where the site was the same) by 0.04 eV (2.4%), and more held layers by 0.09 eV (5.5%), where the percentages are of those energies' mean size. Its outer atoms shift off their symmetric places, in patterns that lie within 0.02 eV a cell of one another. The film is taken to be this form of the crystal, though it may grow in another, or be amorphous.", "method": "Plane-wave PAW DFT. rev-vdW-DF2 made the structures and vibrations, from starts that learned potentials proposed, and r²SCAN+rVV10, optB88-vdW and RPBE are single points on those structures. optB88-vdW is close kin to rev-vdW-DF2, so their agreement shows little, and RPBE has no dispersion, so it binds large fragments too weakly. A star marks what is adsorbed. Each fragment is alone in its cell on a clean face, where a film that grows is crowded and rough. Energies are electronic, with no zero-point energy unless they say so. The slab is W24Si60, with its lowest 48 atoms held, in a cell of 1.24 nm² by 27.5 Å, with a dipole correction. Its k-mesh is 2×2 shifted for structures and 3×3 for energies, which are extrapolated from a Gaussian smearing of 0.2 eV. Each energy had a search for lower electronic states. rev-vdW-DF2's also tested for a magnet, and the other methods have spin only where it found one. Free molecules and solids were relaxed in rev-vdW-DF2 too, in cells and meshes of their own, and each method has one cutoff for them and the slab. Atoms count as bonded within 1.22 times the sum of their covalent radii plus 0.1 Å, and hollows of different stacking aren't told apart. Wavenumbers are with the slab held still, so by the reduced mass the stretch of a bond to one of its atoms is too low, by up to about half where that atom is much the lighter.", "search": "The learned potential PET-MAD relaxed 112 starts, which were made by docking it at random sites. It then tried 96 changes to the lowest. Another learned potential relaxed 144 more starts. DFT relaxed 5 of the proposed structures.", "known_errors": ["Against 9 binding energies of H, O and small molecules on Ru, Rh and Ir, derived from measurements, the mean absolute error was 0.33 eV (29% of the mean size) in rev-vdW-DF2, 0.49 (43%) in r²SCAN+rVV10, 0.33 (29%) in optB88-vdW and 0.29 (25%) in RPBE. In rev-vdW-DF2, all of them were too strong. RPBE's error is mostly that of NH₃ and two alkanes, which it binds too weakly or not at all. In rev-vdW-DF2, 7 differences between them of over 0.2 eV (0.61 on average) were 25% off, and 100% had the right sign. So rev-vdW-DF2 missed our pass mark (0.2 eV and 25%, with differences under 50% off and 85% right in sign). Trends between faces are barely tested. No measured case had a halogen, a precursor or a large ligand, or was on Mo or a compound.", "A random 75 early fragments were searched again, about three times as hard and from another seed. In rev-vdW-DF2 that found a state over 0.1 eV lower (3% of a mean formation energy) in 6 of them, by at most 0.8 eV. The larger ones among them had had about 50 to 65 starts on PET-MAD, where later ones have 112."], "adsorption_energy_eV": {"reaction": "cyclo[CH2CH2CH2CH2CH2CH2](g) → cyclo[CH2CH2CH2CH2CH2CH2]*", "rev-vdW-DF2": -0.46, "r²SCAN+rVV10": -0.47, "optB88-vdW": -0.57, "RPBE": 0.25, "range": "0.82 eV, 187% of their mean size (0.11 eV without RPBE)", "signs": "differ, but only by RPBE's"}, "formation_energy_eV": {"reaction": "6 CH4(g) → cyclo[CH2CH2CH2CH2CH2CH2]* + 6 H2(g)", "rev-vdW-DF2": 3.35, "r²SCAN+rVV10": 3.87, "optB88-vdW": 3.26, "RPBE": 4.96, "range": "1.70 eV, 44% of their mean size (0.61 eV without RPBE)", "signs": "agree"}, "desorption": {"about": "Whole, by detailed balance with an ideal gas, assuming that every collision sticks with no barrier, on 15 sites a nm². It may react sooner. The adsorbate's atoms vibrate harmonically on a rigid slab, with imaginary modes and those under 50 cm⁻¹ raised to that, which understates the entropy of what is loosely bound.", "°C": [200, 300, 400], "rev-vdW-DF2_zero_point_change_on_adsorbing_eV": 0.0, "free_energy_of_adsorption_at_10_Pa_eV": {"rev-vdW-DF2": [0.65, 0.87, 1.09], "r²SCAN+rVV10": [0.64, 0.86, 1.08], "optB88-vdW": [0.54, 0.77, 0.98]}, "log10_rate_constant_per_s": {"rev-vdW-DF2": [10.9, 11.6, 12.0], "r²SCAN+rVV10": [10.8, 11.5, 11.9], "optB88-vdW": [9.7, 10.6, 11.2], "range": [1.2, 1.0, 0.8]}, "unbound_at_this_structure_or_too_weakly_bound_for_a_rate_in": ["RPBE"]}, "in_rev-vdW-DF2": {"bonded": "no bond to the slab", "bonds_to_the_slab_Å": "none, and the nearest contact is 2.90 Å", "own_bonds_Å": {"C1–C4": 1.53, "C4–C7": 1.53, "C7–C10": 1.53, "C10–C13": 1.53, "C1–C16": 1.53, "C13–C16": 1.53}, "bader_charge_e": -0.06, "bader_charges_e": {"C1": 0.04, "C4": 0.04, "C7": 0.04, "C10": 0.04, "C13": 0.05, "C16": 0.04}, "work_function_eV": {"clean": 4.63, "with_it": 4.53}, "largest_move_of_a_slab_atom_Å": 0.01, "wavenumbers_cm-1": "26 34 49 59 64 77 234 237 374 420 421 504 766 769 791 852 853 883 886 1012 1016 1018 1038 1079 1088 1138 1238 1241 1248 1249 1303 1315 1319 1321 1338 1338 1419 1423 1426 1429 1432 1447 2868 2877 2887 2902 2905 2907 2936 2939 2943 2953 2955 2957", "poses_and_their_eV_above_it_on_the_structures_mesh": [["no bond to the slab", 0.0], ["no bond to the slab", 0.03]], "structure_Å": "C1 0.00 0.00 3.59; H2 -0.06 -0.30 4.66; H3 -1.00 -0.16 3.16; C4 1.03 -0.88 2.88; H5 1.00 -0.64 1.79; H6 0.76 -1.94 2.97; C7 2.45 -0.63 3.40; H8 3.17 -1.24 2.83; H9 2.51 -0.97 4.45; C10 2.82 0.85 3.33; H11 2.88 1.16 2.27; H12 3.83 1.01 3.75; C13 1.79 1.73 4.04; H14 1.82 1.51 5.13; H15 2.06 2.79 3.93; C16 0.38 1.48 3.51; H17 -0.35 2.10 4.06; H18 0.33 1.80 2.45"}, "run_times": ["a search for a fragment's poses with the learned potential PET-MAD (102 atoms): 599 s on 16 vCPUs (Intel Xeon).", "relaxations with a learned potential, and not DFT (102 atoms): 39 s on one shared H100.", "rev-vdW-DF2 relaxation of a slab, 6 runs (84 to 102 atoms): 26 to 266 s each on 16 vCPUs (AMD EPYC, Intel Xeon).", "rev-vdW-DF2 single point on a slab, with a search for lower electronic states, 3 runs (84 to 102 atoms): 15 to 328 s each on 16 vCPUs (AMD EPYC, Intel Xeon).", "r²SCAN+rVV10 single point on a slab, with a search for lower electronic states, 2 runs (84 to 102 atoms): 90 to 111 s each on 16 vCPUs (AMD EPYC).", "optB88-vdW single point on a slab, with a search for lower electronic states, 2 runs (84 to 102 atoms): 30 to 138 s each on 16 vCPUs (AMD EPYC, Intel Xeon).", "RPBE single point on a slab, with a search for lower electronic states, 2 runs (84 to 102 atoms): 34 to 39 s each on 16 vCPUs (AMD EPYC, Intel Xeon).", "rev-vdW-DF2 force constants of an adsorbate by finite differences in the DFT code, 3 runs (102 atoms): 486 to 659 s each on 16 vCPUs (AMD EPYC, Intel Xeon)."]}